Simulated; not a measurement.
{"formula": "Zr6CP2", "space_group": "C2/m", "property": "electric field gradients and quadrupole couplings", "method": {"name": "r²SCAN", "program": "dft", "known_error": "In our tests on 74 crystals, 83 quadrupole couplings of various elements lay typically 10% from the measured ones, and within 25% four times in five, though small ones can be far off."}, "notes": ["The gradients are for atoms at rest. Vzz is the tensor's principal value of largest size. A coupling is the size of eQVzz/h, for the isotope's tabulated quadrupole moment Q (Stone, IAEA, INDC(NDS)-0833, 2021). A site's number counts its element's sites in the structure's order."], "caution": "Some of these results are doubtful; see the notes after them.", "values": {"sites": {"Zr1": {"Vzz_1e21_V_per_m2": 11.0, "asymmetry": 0.49, "Vzz_axis": "at 84° to its shortest bond (to C)", "isotope": "91Zr", "quadrupole_coupling_size_MHz": 46.8, "highest_NQR_line_MHz": 13.5}, "Zr2": {"Vzz_1e21_V_per_m2": -0.71, "asymmetry": 0.17, "Vzz_axis": "at 85° to its shortest bond (to P)", "isotope": "91Zr", "quadrupole_coupling_size_MHz": 3.03, "highest_NQR_line_MHz": 0.902}, "Zr3": {"Vzz_1e21_V_per_m2": 5.38, "asymmetry": 0.01, "Vzz_axis": "at 87° to its shortest bond (to C)", "isotope": "91Zr", "quadrupole_coupling_size_MHz": 22.9, "highest_NQR_line_MHz": 6.87}, "C": {"Vzz_1e21_V_per_m2": -0.86, "asymmetry": 0.39}, "P": {"Vzz_1e21_V_per_m2": -2.05, "asymmetry": 0.73}}}, "structure": {"cell": {"a": 10.864, "b": 3.532, "c": 8.535, "beta": 90.64}, "sites": [["Zr", "4i", 0.0643, 0, 0.2517], ["Zr", "4i", 0.3597, 0, 0.4502], ["Zr", "4i", 0.365, 0, 0.0513], ["C", "2a", 0, 0, 0], ["P", "4i", 0.2456, 0, 0.749]], "relaxed_in": "r²SCAN", "starting_structure": "a calculated one from the Alexandria database"}, "ground_state": {"method": "r²SCAN", "program": "dft", "energy_above_hull_meV_per_atom": 30, "magnetic_order": "none"}, "notes_on_the_results": {"notes": ["At C and P, a coarser mesh of k-points may change the gradient by up to a quarter, or by 0.04 × 10²¹ V/m² where it is small."]}, "run_times": {"this_property": ["r²SCAN single point with electric field gradients, 2 runs (9 atoms): 14 s (1,080 k-points) and 26 s (2,430 k-points) on 16 vCPUs (AMD EPYC)."]}}